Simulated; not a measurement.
{"formula": "ScZr3Al2", "space_group": "Pnma", "property": "relaxed structure and formation energy", "method": {"name": "r²SCAN", "program": "dft", "known_error": "On alloys and other crystals with few anions or none in our tests, it missed measured formation enthalpies by 0.05 eV per atom and volumes by 1.5% on average. Its competing phases and elements may have used any of our builds. Put on one zero, their energies agreed within 0.13 meV per atom in nine of ten, but about one magnetic run in fifty ended in another state."}, "notes": ["The hull is built from a list of measured and predicted phases of these elements, in the same method. Most of those were relaxed by a learned potential and then loosely by DFT, which in a few left the potential's cell as it was.", "In our tests the cohesive energies of 22 transition metals missed by 0.4 eV per atom on average, and a compound carries its elements' errors in proportion.", "The states at the Fermi level are averaged over about 0.1 eV.", "A label such as Zr1 counts that element's sites, in the structure's order.", "The formation energy is relative to hcp Sc (ferromagnetic in r²SCAN, unlike the real metal; the moments lower that metal by about 40 meV per Sc atom), ω-Zr (lower in r²SCAN than its usual form) and fcc Al.", "Our list of phases has no other structure of this formula, so none was compared."], "structure": {"cell": {"a": 10.393, "b": 3.188, "c": 15.132}, "sites": [["Sc", "4c", 0.0453, 0.25, 0.0927], ["Zr", "4c", 0.0239, 0.25, 0.4131], ["Zr", "4c", 0.2202, 0.25, 0.9222], ["Zr", "4c", 0.337, 0.25, 0.2484], ["Al", "4c", 0.2112, 0.25, 0.5796], ["Al", "4c", 0.4027, 0.25, 0.7565]], "relaxed_in": "r²SCAN", "before_relaxation": {"source": "a calculated one from the Alexandria database", "space_group": "Pnma", "cell": {"a": 10.38, "b": 3.193, "c": 15.137}, "sites": [["Sc", "4c", 0.0426, 0.25, 0.0916], ["Zr", "4c", 0.0233, 0.25, 0.4132], ["Zr", "4c", 0.2211, 0.25, 0.9218], ["Zr", "4c", 0.3357, 0.25, 0.2482], ["Al", "4c", 0.2132, 0.25, 0.5801], ["Al", "4c", 0.4051, 0.25, 0.7555]]}}, "values": {"formation_energy_eV_per_atom": -0.316, "energy_above_hull_meV_per_atom": 85, "cohesive_energy_eV_per_atom": 5.03, "band_gap_eV": 0.0, "states_at_fermi_level_per_eV_per_atom": 0.71, "unenhanced_sommerfeld_coefficient_mJ_per_K2_per_mol_of_atoms": 1.67, "density_g_per_cm3": 4.94, "volume_Å3_per_atom": 20.89, "magnetic_order": "none", "kind_of_order_is_decided_in_this_method": false, "dimensions_of_bonding": 3, "is_polar": false, "nearest_neighbours_Å": {"Zr–Al": 2.92, "Sc–Al": 3.0}, "neighbours": {"Sc": "4 Al at 3.00 Å, 4 Zr (1 at 3.16, 2 at 3.19 and 1 at 3.23 Å) and 4 Sc (2 at 3.19 and 2 at 3.36 Å)", "Zr1": "5 Al (2 at 2.92, 2 at 2.96 and 1 at 3.18 Å) and 7 Zr (2 at 3.10, 3 at 3.12 and 2 at 3.19 Å) [cuboctahedron]", "Zr2": "3 Al (2 at 2.95 and 1 at 3.14 Å), 6 Zr (2 at 3.10, 2 at 3.13 and 2 at 3.19 Å) and 3 Sc (1 at 3.16 and 2 at 3.19 Å) [cuboctahedron]", "Zr3": "6 Al (2 at 2.96, 2 at 3.05 and 2 at 3.14 Å), 5 Zr (1 at 3.12, 2 at 3.13 and 2 at 3.19 Å) and 1 Sc at 3.23 Å [anticuboctahedron]", "Al1": "7 Zr at 2.92 to 3.18 Å, 2 Sc at 3.00 Å and 2 Al at 3.19 Å", "Al2": "7 Zr (4 at 2.96 and 3 at 3.14 Å), 2 Sc at 3.00 Å and 2 Al at 3.19 Å"}, "lowest_mixture_of_other_formulas": [{"formula": "Zr4Al3", "space_group": "P6/mmm", "share_of_atoms": 0.467, "formation_energy_eV_per_atom": -0.512, "structure_is_from": "the Materials Project"}, {"formula": "Zr3Al", "space_group": "Pm-3m", "share_of_atoms": 0.311, "formation_energy_eV_per_atom": -0.309, "structure_is_from": "the Materials Project"}, {"formula": "Sc3Al", "space_group": "P6_3/mmc", "share_of_atoms": 0.222, "formation_energy_eV_per_atom": -0.295, "structure_is_from": "the Materials Project"}], "energy_above_that_mixture_meV_per_atom": 85}, "notes_on_the_results": {"notes": ["DFT reaches this structure both by itself and after a learned potential has taken the relaxation's first steps. No distortion of lower symmetry was looked for, except any that an order of spins or orbitals brings, so the crystal may be unstable against one.", "No lower state came from starting with parallel or opposed spins.", "Without a learned potential's first steps, moments of up to 0.08 μB survive, but gain under 1 meV per atom."]}, "run_times": {"relaxation_and_ground_state": ["The learned potential PET-MAD, first guess at the structure, which DFT may not use (24 atoms): 16 s on 4 vCPUs (AMD EPYC).", "r²SCAN single point, 4 runs (24 atoms): from 27 s (72 k-points, light settings) to 77 s (20 k-points, spin-polarised) on 4 vCPUs (Intel Xeon), summing to 3.4 min.", "r²SCAN single point, 17 runs: from 10 s (24 atoms, 72 k-points, spin-polarised, light settings) to 2.6 min (48 atoms, 36 k-points, spin-polarised, light settings) on 16 vCPUs, summing to 14 min.", "r²SCAN relaxation, 3 runs (24 atoms): from 35 s (40 k-points, spin-polarised, 5 steps) to 49 s (72 k-points, 10 steps) on 16 vCPUs, summing to 2.1 min.", "r²SCAN single point with band energies (24 atoms, 96 k-points, bands at 126 k-points): 14 s on 16 vCPUs (AMD EPYC).", "Together these used 4.5 vCPU-hours."]}}